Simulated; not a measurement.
{"formula": "Na3VO3Se", "space_group": "R3c", "property": "effective masses", "method": {"name": "r²SCAN without spin–orbit coupling or phonons, as the bare bands' conductivity masses, averaged over each edge's carriers at 300 K", "program": "The DFT code and BoltzTraP2 26.3.1"}, "notes": ["A carrier's mass is the harmonic mean over directions.", "The distance to the next band is the least at one k-point, among the states within 0.1 eV of the edge.", "The remaining notes are on the crystal's structure and ground state.", "In a chromate or an alkali metal's vanadate, the gap in r²SCAN can be too wide, as four were by 15 to 23% in our tests."], "caution": "Some of these results are doubtful; see the notes after them.", "values": {"electron_mass_mₑ": 8.3, "electron_masses_by_direction_mₑ": {"in the ab plane": 11, "along c": 5.6}, "electron_density_of_states_mass_mₑ": 11, "effective_density_of_conduction_states_at_300_K_per_cm3": 9.4e+20, "conduction_bottom_at": "Γ", "distance_to_the_next_conduction_band_eV": 0.0, "hole_mass_mₑ": 5.3, "hole_masses_by_direction_mₑ": {"in the ab plane": 32, "along c": 2.0}, "hole_density_of_states_mass_mₑ": 17, "effective_density_of_valence_states_at_300_K_per_cm3": 1.7e+21, "valence_top_at": "Γ", "distance_to_the_next_valence_band_eV": 0.0}, "structure": {"cell": {"a": 8.665, "c": 12.248}, "sites": [["Na", "18b", 0.0025, 0.3187, 0], ["V", "6a", 0, 0, 0.2866], ["O", "18b", 0.147, 0.4809, 0.4944], ["Se", "6a", 0, 0, 0.0936]], "relaxed_in": "r²SCAN", "starting_structure": "a calculated one, made by putting other elements into a structure from the Materials Project or the Crystallography Open Database and relaxing it with the learned potential PET-OMat"}, "ground_state": {"method": "r²SCAN", "program": "dft", "energy_above_hull_meV_per_atom": 0, "magnetic_order": "none"}, "notes_on_the_results": {"notes": ["Two bands meet at the conduction bottom, to within 5 meV.", "Two bands meet at the valence top, to within 5 meV."], "on_the_method": {"known_error": "We have no test on bands as narrow as its electrons' and holes', whose masses depend strongly on the functional, and whose real carriers often hop as small polarons."}}, "run_times": {"this_property": ["r²SCAN single point with band energies, 2 runs (16 atoms, 50 k-points): 10 s (bands at 1 k-point) and 16 s (bands at 31 k-points) on 4 vCPUs (AMD EPYC).", "r²SCAN single point with band energies, 4 runs (16 atoms, 50 k-points): from 15 s (bands at 179 k-points) to 41 s (bands at 320 k-points) on 16 vCPUs, summing to 2.0 min.", "BoltzTraP2, band interpolation and Boltzmann transport (16 atoms, 8 bands, 442 irreducible k-points): 6 s on 4 vCPUs (AMD EPYC).", "Together these used 34 vCPU-minutes."]}}